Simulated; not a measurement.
{"material": "amorphous Sb₂₈Si₂₇Se₃₅Te₁₀", "nominal_atomic_percent": {"Sb": 28.0, "Se": 35.0, "Si": 27.0, "Te": 10.0}, "how_its_cells_were_made": "A learned potential (a NEP) cooled 6 melts of about 100 atoms (starting temperature 1200 K) at 0.7 K/ps, under 0.3 GPa, and another, PET-MAD, annealed them. VASP, in r²SCAN+rVV10 without spin, then relaxed each glass's atoms and volume at 0 K. The melts were cooled under a load, which was chosen to bring six trial glasses near their measured densities. So fast a quench leaves more disorder than a real glass has, and the composition may really crystallise or unmix.", "cell": "Number 6 of 6. One cell's values scatter about the glass's.", "atoms_in_the_cell": {"Sb": 28, "Se": 35, "Si": 27, "Te": 10}, "structure": {"method": "A learned potential's quench, last relaxed in r²SCAN+rVV10 by our DFT code.", "cubic_cell_side_angstrom": 14.574, "positions_angstrom": {"Sb": [[1.92, 6.98, 2.28], [4.2, 5.29, 2.47], [5.95, 14.14, 3.66], [14.43, 11.83, 14.47], [0.65, 11.08, 10.38], [13.33, 7.54, 5.04], [14.38, 10.81, 2.71], [5.88, 8.45, 7.26], [5.92, 7.42, 9.98], [6.46, 10.77, 0.72], [3.07, 7.77, 10.55], [7.02, 9.72, 11.3], [6.9, 11.84, 9.25], [9.65, 8.47, 11.03], [14.54, 5.28, 3.61], [2.03, 8.75, 4.58], [2.88, 11.95, 6.9], [2.98, 6.52, 13.17], [10.51, 9.06, 8.36], [9.8, 5.51, 14.54], [1.59, 9.53, 8.1], [13.61, 7.93, 7.87], [3.17, 10.45, 11.7], [3.41, 12.82, 3.17], [4.19, 12.52, 0.4], [7.74, 11.98, 3.04], [4.28, 10.55, 4.73], [8.92, 1.22, 9.25]], "Se": [[4.27, 11.22, 9.02], [7.92, 4.22, 11.54], [9.43, 13.29, 8.46], [11.32, 13.52, 1.55], [13.01, 1.78, 3.27], [6.4, 4.7, 7.73], [0.78, 14.13, 0.74], [11.64, 12.29, 11.28], [11.06, 10.54, 14.2], [9.15, 1.28, 2.88], [7.62, 12.1, 13.38], [0.98, 0.26, 8.53], [13.73, 8.56, 1.58], [13.65, 0.89, 12.02], [14.21, 5.05, 10.61], [8.61, 0.6, 12.57], [5.54, 6.42, 13.64], [4.62, 2.96, 12.13], [11.54, 3.99, 5.64], [13.0, 12.42, 7.92], [5.72, 0.3, 0.64], [12.31, 2.01, 8.54], [0.07, 13.36, 4.92], [7.1, 3.77, 4.13], [10.58, 4.63, 2.27], [10.92, 14.22, 5.47], [2.78, 3.83, 8.79], [6.18, 13.22, 6.24], [10.84, 3.27, 13.62], [2.47, 0.2, 11.87], [1.76, 1.8, 4.31], [8.41, 1.76, 6.77], [7.26, 3.39, 0.29], [4.64, 1.79, 6.19], [10.25, 5.16, 8.99]], "Si": [[7.7, 14.12, 14.41], [11.48, 10.12, 11.95], [9.04, 13.84, 1.73], [5.52, 3.84, 5.82], [12.0, 4.21, 7.87], [3.69, 4.97, 4.96], [7.44, 6.44, 6.64], [0.86, 1.27, 10.59], [8.71, 2.79, 13.17], [0.89, 0.81, 13.44], [7.53, 6.02, 4.31], [11.21, 0.39, 3.32], [11.09, 6.26, 5.48], [11.67, 8.58, 0.63], [11.05, 11.81, 9.08], [2.64, 4.01, 12.55], [12.58, 12.69, 5.69], [9.69, 6.69, 7.34], [13.99, 5.38, 8.31], [14.31, 1.06, 5.04], [9.75, 6.32, 3.54], [6.42, 0.71, 7.12], [14.29, 1.81, 7.36], [1.6, 3.98, 5.14], [0.94, 3.87, 7.38], [6.18, 4.33, 13.04], [1.4, 3.58, 10.59]], "Te": [[11.97, 10.75, 4.22], [9.57, 8.39, 2.05], [6.2, 0.7, 9.64], [8.14, 10.25, 7.19], [5.93, 7.44, 2.95], [13.75, 8.94, 11.53], [3.09, 6.91, 6.46], [2.17, 10.15, 14.54], [1.36, 3.07, 14.52], [12.23, 6.66, 13.71]]}}, "density": {"method": "The volume that VASP's r²SCAN+rVV10 gave after the learned potential's quench.", "known_error": "It was about 4% under the measured density in 32 chalcogenide glasses and films.", "g_per_cm3": 4.4}, "thermal_conductivity": {"method": "Calculated by the harmonic theory of Allen and Feldman, in r²SCAN+rVV10 without spin, by our plane-wave PAW DFT code. That relaxed the cell's atoms again at its volume, to 0.003 eV/Å, and found its force constants by perturbation theory, at 300 eV and Γ. They were interpolated to 4×4×4 wavevectors. The long-ranged forces of the Born charges are left out in this cell, where the filled and empty levels at that k-point, which may be a defect's, lie within 0.5 eV, and the levels there are smeared by 0.05 eV. A mode's diffusivity sums its couplings to the others by the heat flux, and we gave that sum's delta function a Gaussian's standard deviation of 0.44 meV, which is four spacings of the lower half of the modes. The modes have Bose–Einstein statistics, and the structure is frozen at every temperature. Anharmonicity, the long free paths of sound waves, any electrons' heat and a film's interfaces are left out.", "known_error": "It usually reads low, and it failed its check on changes. For about 35 chalcogenide glasses and films at room temperature, it gave a median of about 0.75 of the measured value, and 0.6 to 1.15 for eight in ten. Most bulk selenides read about 0.7, as did Ge₂Sb₂Te₅, the best-measured film, while one laboratory's films and two Te-rich glasses mostly read high. It followed the changes among bulk Ge–Ga–Se glasses, but among like tellurides it did worse than assuming none. Other temperatures are unchecked, and many such glasses soften or crystallise below 600 K.", "at_300_k_w_per_m_k": 0.138, "along_x_y_and_z_at_300_k_w_per_m_k": [0.147, 0.133, 0.133], "by_temperature_w_per_m_k": {"100 K": 0.124, "150 K": 0.131, "200 K": 0.134, "250 K": 0.136, "300 K": 0.138, "400 K": 0.139, "500 K": 0.139, "600 K": 0.14}}, "run_times": ["r²SCAN+rVV10 relaxation, perturbation theory and Allen–Feldman sums in our DFT code (100 atoms): 807 s on 16 vCPUs (AMD EPYC)."]}